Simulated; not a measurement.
{"formula": "Ti4MoFe3", "space_group": "P4/mmm", "property": "magnetic ground state among collinear orders", "method": {"name": "r²SCAN", "program": "dft", "known_error": "On metals of V to Ni other than oxides and halides in our tests, it told rightly whether a magnet has a net moment or is an antiferromagnet in 82 of 96, made strong magnets' net moments 14% too large on average, and gave moments to 13 of 22 that have no magnetic order. Its competing phases and elements may have used any of our builds. Put on one zero, their energies agreed within 0.13 meV per atom in nine of ten, but about one magnetic run in fifty ended in another state."}, "notes": ["r²SCAN puts the magnetic metals Cr, Fe and Co too low in energy beside many of their compounds, so one that has been made can seem unstable, most of all where that element is among its competing phases."], "values": {"magnetic_order": "none", "kind_of_order_is_decided_in_this_method": true, "net_moment_μB_per_formula_unit": 0.0}, "structure": {"cell": {"a": 2.977, "c": 12.161}, "sites": [["Ti", "2g", 0, 0, 0.1385], ["Ti", "2g", 0, 0, 0.3796], ["Mo", "1c", 0.5, 0.5, 0], ["Fe", "1d", 0.5, 0.5, 0.5], ["Fe", "2h", 0.5, 0.5, 0.2605]], "relaxed_in": "r²SCAN", "starting_structure": "a calculated one from the Alexandria database"}, "ground_state": {"method": "r²SCAN", "program": "dft", "energy_above_hull_meV_per_atom": 55}, "notes_on_the_results": {"notes": ["This is the lowest state found from 15 collinear starts. With the two compared states relaxed and with the full k-points, the best magnetic state is antiferromagnetic, with moments of up to 1.8 μB, and lies 0.3 meV per Fe higher."]}}